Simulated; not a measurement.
{"material": "amorphous SiO₂/largely crystalline HfO₂ with an oxide layer of 50% B and 50% Mg", "family": "dipole layers between amorphous silica and largely crystalline hafnia", "design": {"dopant": "Mg", "codopant": "B", "share": 50}, "added_cations_1e14_per_cm2": {"B": 3.63, "Mg": 3.63}, "method": "Learned potentials made this structure. NEP89 quenched the two films, and PET-MAD relaxed them, and then, with every mass set to 25 u, melted the middle of the stack at 5000 K, held it at 3200 K for 4.5 ps, cooled it to 1400 K in 9 ps and then to 100 K, and relaxed it. r²SCAN at 500 eV (PAW, Γ point, dipole correction) then relaxed it for up to 12 steps, towards 0.12 eV/Å. Atoms tagged 0 stayed where the potentials put them, and those tagged 2 moved as one body. The undoped stacks' and crystalline oxides' values were calculated beforehand in the DFT code, with the same PAW files. A threshold shift is the vacuum step of a blank, which is the same stack with a layer of HfO₂, less this stack's.", "check_against_measurements": "This method missed its check: for six elements, differences between mean shifts were 0.32 V off, where 0.25 was allowed and predicting no change gives 0.44. That supports a large change's direction, and not its size. The other quantities are unchecked.", "limits": "There is no silicon channel, gate metal or fixed charge, and the layer was put at the interface by hand. The potentials have no explicit long-range electrostatics. PET-MAD's energies favour large dipoles more than r²SCAN's do, so it probably exaggerates differences between layers. The slab's free faces can set its gap. The melt's height is fixed by an assumed volume for each oxide, which the added thickness mostly repeats.", "note": "This is one small glass. Its step scatters from glass to glass by 0.6 to 1.2 V, depending on the layer, so only the mean of many is a prediction. A state's shares are as the DFT code divides it among the atoms, and another division would give other shares.", "zero_of_the_shifts": "The blank only adds HfO₂ to HfO₂, which should shift nothing, yet its vacuum step lies 0.26 ± 0.05 V from that of the stack with no layer, for an unknown cause. So the zero of these shifts is unsure by about that much, and those from the blank were mostly more negative than the measured ones. This layer's mean shift is negative from the blank and positive from the stack with no layer, so the calculation doesn't show which way it moves a threshold.", "threshold_shift_of_all_cells_V": {"mean": -0.23, "standard_error": 0.079, "cells": 127, "mean_from_the_stack_with_no_layer": 0.039}, "r2SCAN": {"vacuum_step_hafnia_less_silica_eV": -1.136, "slab_gap_eV": 3.906, "highest_filled_state_shares": {"O": 0.93, "Si": 0.0, "Hf": 0.05, "B": 0.0, "Mg": 0.02}, "lowest_empty_state_shares": {"O": 0.39, "Si": 0.0, "Hf": 0.61, "B": 0.0, "Mg": 0.0}, "threshold_shift_V": -0.566, "largest_force_left_eV_per_angstrom": 0.077, "dopants": {"B": {"effective_coordination_number": 2.98, "oxygen_bond_angstrom": 1.369, "share_of_its_oxygens_on_Si": 0.0, "share_of_its_oxygens_on_Hf": 0.73}, "Mg": {"effective_coordination_number": 4.0, "oxygen_bond_angstrom": 1.995, "share_of_its_oxygens_on_Si": 0.4, "share_of_its_oxygens_on_Hf": 0.47}}, "Si_O_Si_bridges": 45, "oxygens_on_one_Si": 6, "O_O_bonds": 0}, "structure_from_the_learned_potentials": {"cell_angstrom": [10.5, 10.5, 28.0], "elements": "O O O O O Si Si Si Si O Si Si O O O O O O O O Si Si O O Si Si O O O O Si O O Si Si O O Si O O Si Si Si Si O Si O O O O O O Si Si O O O Si O O O O O Si O O O O O Si O O Hf O Hf Hf Hf Hf O O O O O O O O O O O Hf O O O O O O O O O O O O O O Hf Hf Hf O O O O O Hf Hf Hf O O O O O Hf Hf Hf Hf Hf Hf O Hf O Hf Hf O O O O O Hf Hf O O Hf O O O O O B Mg B O B O Mg Mg O O Mg O O O O B", "tags": "011010011110010011100101011000111100001111111011100001110000000000111001221111211121211221222121121212211212212121211212122122221122111121222112111111111111111111", "positions_angstrom": [[1.5, 6.109, 8.442], [1.216, 2.184, 14.128], [10.388, 7.314, 12.545], [9.453, 1.032, 5.115], [8.576, 6.157, 14.737], [4.208, 8.184, 6.12], [9.647, 2.476, 5.91], [7.103, 5.856, 14.248], [0.567, 8.311, 11.506], [3.804, 9.384, 10.38], [7.272, 4.143, 9.439], [3.072, 6.487, 8.309], [7.533, 4.379, 7.812], [10.101, 4.656, 12.083], [8.498, 3.562, 5.497], [2.8, 2.696, 7.434], [2.141, 1.462, 9.662], [0.83, 3.762, 9.928], [4.921, 7.299, 11.696], [9.347, 2.106, 7.473], [7.524, 4.675, 6.225], [10.022, 4.531, 10.485], [7.769, 8.031, 7.554], [2.678, 2.999, 11.728], [6.704, 9.218, 7.584], [0.164, 6.916, 8.81], [4.356, 8.286, 16.854], [3.265, 4.152, 5.35], [8.193, 6.123, 5.841], [9.105, 8.671, 5.314], [1.566, 2.541, 10.733], [6.096, 2.265, 12.593], [9.397, 0.384, 9.554], [6.714, 1.713, 11.192], [9.963, 10.041, 5.627], [0.976, 9.902, 5.107], [5.645, 8.907, 6.399], [2.952, 1.328, 8.299], [5.833, 0.431, 10.828], [1.763, 4.987, 17.25], [5.908, 5.989, 11.585], [3.586, 7.892, 10.95], [9.66, 0.672, 11.104], [5.602, 3.589, 13.326], [9.748, 5.905, 9.658], [2.338, 2.895, 5.878], [8.2, 1.171, 11.6], [3.489, 6.74, 9.828], [6.533, 5.456, 10.156], [3.351, 7.867, 7.474], [0.69, 3.065, 5.746], [9.98, 10.101, 7.249], [4.397, 5.188, 5.988], [4.989, 10.212, 9.681], [5.926, 9.102, 8.984], [4.381, 3.51, 14.379], [5.934, 4.643, 5.785], [2.359, 10.478, 5.722], [3.961, 5.355, 7.557], [3.424, 9.337, 5.3], [2.252, 0.192, 7.355], [2.692, 1.472, 5.128], [4.458, 0.77, 8.563], [8.807, 7.499, 6.447], [10.143, 7.243, 7.31], [4.354, 6.725, 5.374], [0.384, 8.147, 9.878], [8.676, 3.73, 10.116], [6.484, 2.78, 9.952], [9.003, 0.622, 8.03], [7.481, 0.161, 7.601], [0.289, 1.756, 11.445], [3.983, 5.016, 22.464], [5.133, 3.265, 22.889], [8.407, 8.488, 18.702], [0.42, 3.336, 17.588], [10.222, 5.701, 13.754], [0.39, 6.708, 17.526], [10.383, 3.274, 22.893], [1.797, 1.677, 17.26], [1.602, 3.279, 19.254], [4.455, 4.982, 17.063], [2.691, 3.272, 22.839], [0.703, 6.726, 15.341], [5.453, 5.016, 21.075], [9.411, 3.258, 19.03], [4.104, 3.306, 18.953], [5.452, 8.518, 21.072], [10.379, 10.273, 22.888], [5.862, 6.798, 17.423], [7.937, 10.272, 22.838], [7.979, 8.522, 20.881], [5.454, 1.519, 21.07], [6.618, 0.092, 19.027], [2.688, 10.269, 22.835], [4.913, 1.325, 17.741], [10.092, 3.825, 14.878], [2.732, 1.524, 20.88], [9.749, 1.699, 17.05], [2.73, 8.523, 20.876], [0.723, 10.046, 15.464], [5.13, 10.268, 22.885], [5.128, 6.766, 22.887], [7.075, 6.314, 12.67], [5.694, 3.37, 17.607], [1.318, 10.274, 21.362], [3.006, 1.527, 18.79], [7.981, 5.02, 20.883], [10.379, 6.77, 22.889], [6.974, 5.02, 17.311], [7.936, 6.775, 22.838], [6.892, 6.72, 19.251], [6.571, 3.268, 21.363], [8.248, 1.639, 18.579], [1.321, 3.275, 21.364], [1.696, 10.196, 19.049], [10.02, 8.511, 17.408], [7.983, 1.524, 20.882], [9.745, 5.022, 17.292], [7.94, 3.272, 22.84], [3.082, 5.053, 18.745], [3.98, 8.517, 22.461], [9.231, 8.521, 22.466], [8.324, 5.057, 18.812], [6.567, 6.768, 21.364], [9.234, 5.02, 22.467], [2.686, 6.773, 22.831], [3.986, 1.518, 22.464], [1.661, 6.804, 19.205], [0.378, 10.445, 17.265], [6.569, 10.269, 21.363], [0.202, 8.523, 21.076], [6.826, 3.258, 19.25], [7.228, 2.265, 16.85], [4.249, 6.778, 18.898], [9.449, 6.746, 19.06], [9.234, 1.523, 22.467], [3.109, 8.46, 18.845], [0.204, 1.527, 21.076], [2.732, 5.018, 20.878], [1.316, 6.772, 21.36], [5.888, 6.373, 15.166], [2.077, 8.158, 17.072], [0.202, 5.022, 21.074], [2.194, 8.116, 11.787], [10.386, 9.841, 11.882], [3.188, 7.9, 16.319], [2.56, 3.399, 13.542], [5.36, 0.307, 18.558], [4.266, 10.15, 19.094], [10.443, 2.587, 14.332], [7.16, 8.261, 17.224], [0.368, 0.364, 13.834], [4.197, 5.333, 15.148], [6.931, 4.145, 14.191], [9.417, 1.694, 14.141], [8.29, 2.817, 15.294], [9.205, 10.392, 18.786], [2.052, 5.306, 14.06], [5.128, 4.728, 12.265], [3.104, 7.035, 15.232], [1.921, 6.366, 14.893]]}, "structure_after_r2SCAN": {"cell_angstrom": [10.5, 10.5, 28.0], "elements": "O O O O O Si Si Si Si O Si Si O O O O O O O O Si Si O O Si Si O O O O Si O O Si Si O O Si O O Si Si Si Si O Si O O O O O O Si Si O O O Si O O O O O Si O O O O O Si O O Hf O Hf Hf Hf Hf O O O O O O O O O O O Hf O O O O O O O O O O O O O O Hf Hf Hf O O O O O Hf Hf Hf O O O O O Hf Hf Hf Hf Hf Hf O Hf O Hf Hf O O O O O Hf Hf O O Hf O O O O O B Mg B O B O Mg Mg O O Mg O O O O B", "tags": "011010011110010011100101011000111100001111111011100001110000000000111001221111211121211221222121121212211212212121211212122122221122111121222112111111111111111111", "positions_angstrom": [[1.5, 6.109, 8.442], [1.408, 2.542, 14.005], [10.348, 7.394, 12.376], [9.453, 1.032, 5.115], [8.66, 6.374, 14.58], [4.208, 8.184, 6.12], [9.647, 2.476, 5.91], [7.192, 6.076, 14.078], [0.583, 8.412, 11.416], [3.807, 9.44, 10.368], [7.243, 4.205, 9.43], [3.072, 6.487, 8.309], [7.533, 4.379, 7.812], [10.228, 4.712, 12.101], [8.498, 3.562, 5.497], [2.8, 2.696, 7.434], [2.123, 1.478, 9.649], [0.721, 3.746, 9.859], [4.93, 7.388, 11.661], [9.347, 2.106, 7.473], [7.524, 4.675, 6.225], [10.014, 4.604, 10.513], [7.769, 8.031, 7.554], [2.711, 3.176, 11.57], [6.704, 9.218, 7.584], [0.187, 6.957, 8.802], [4.467, 8.722, 16.59], [3.265, 4.152, 5.35], [8.193, 6.123, 5.841], [9.105, 8.671, 5.314], [1.566, 2.612, 10.674], [6.146, 2.397, 12.587], [9.415, 0.444, 9.548], [6.724, 1.79, 11.191], [9.963, 10.041, 5.627], [0.976, 9.902, 5.107], [5.645, 8.907, 6.399], [2.952, 1.328, 8.299], [5.84, 0.498, 10.843], [1.862, 5.454, 17.017], [5.932, 6.102, 11.484], [3.581, 7.95, 10.928], [9.674, 0.739, 11.089], [5.703, 3.755, 13.302], [9.775, 5.988, 9.698], [2.338, 2.895, 5.878], [8.219, 1.247, 11.58], [3.482, 6.775, 9.826], [6.471, 5.543, 10.035], [3.351, 7.867, 7.474], [0.69, 3.065, 5.746], [9.98, 10.101, 7.249], [4.397, 5.188, 5.988], [5.015, 10.25, 9.695], [5.948, 9.131, 9.002], [4.484, 3.755, 14.354], [5.934, 4.643, 5.785], [2.359, 10.478, 5.722], [3.961, 5.355, 7.557], [3.424, 9.337, 5.3], [2.252, 0.192, 7.355], [2.692, 1.472, 5.128], [4.458, 0.77, 8.563], [8.807, 7.499, 6.447], [10.143, 7.243, 7.31], [4.354, 6.725, 5.374], [0.445, 8.24, 9.789], [8.605, 3.879, 10.228], [6.48, 2.825, 9.927], [9.003, 0.622, 8.03], [7.481, 0.161, 7.601], [0.354, 1.778, 11.478], [4.099, 5.488, 22.231], [5.249, 3.737, 22.656], [8.493, 8.937, 18.461], [0.496, 3.805, 17.308], [10.328, 5.902, 13.691], [0.494, 7.184, 17.318], [10.499, 3.746, 22.66], [1.877, 2.149, 17.027], [1.716, 3.752, 19.004], [4.544, 5.43, 16.859], [2.807, 3.744, 22.606], [0.818, 7.102, 15.106], [5.569, 5.488, 20.842], [9.52, 3.722, 18.772], [4.216, 3.762, 18.746], [5.568, 8.99, 20.839], [10.495, 10.746, 22.655], [5.966, 7.241, 17.185], [8.053, 10.744, 22.605], [8.095, 8.994, 20.648], [5.57, 1.991, 20.837], [6.708, 0.566, 18.803], [2.804, 10.741, 22.602], [4.985, 1.783, 17.516], [10.313, 4.086, 14.942], [2.848, 1.996, 20.647], [9.814, 2.12, 16.823], [2.846, 8.995, 20.643], [0.898, 10.473, 15.267], [5.246, 10.74, 22.652], [5.244, 7.238, 22.654], [7.166, 6.446, 12.478], [5.791, 3.81, 17.394], [1.434, 10.746, 21.129], [3.084, 2.001, 18.553], [8.097, 5.492, 20.65], [10.495, 7.243, 22.656], [7.069, 5.461, 17.097], [8.052, 7.247, 22.605], [7.002, 7.195, 19.011], [6.688, 3.74, 21.13], [8.35, 2.078, 18.387], [1.437, 3.747, 21.131], [1.794, 10.661, 18.808], [10.099, 8.97, 17.155], [8.099, 1.996, 20.649], [9.84, 5.52, 17.076], [8.056, 3.744, 22.607], [3.177, 5.501, 18.515], [4.097, 8.989, 22.228], [9.347, 8.993, 22.233], [8.433, 5.52, 18.58], [6.683, 7.24, 21.131], [9.35, 5.493, 22.234], [2.803, 7.245, 22.598], [4.102, 1.99, 22.231], [1.77, 7.273, 18.984], [0.478, 10.892, 17.043], [6.685, 10.742, 21.13], [0.318, 8.995, 20.843], [6.937, 3.726, 19.028], [7.296, 2.658, 16.678], [4.36, 7.24, 18.675], [9.558, 7.224, 18.846], [9.351, 1.995, 22.234], [3.222, 8.91, 18.616], [0.32, 1.999, 20.843], [2.848, 5.49, 20.645], [1.432, 7.244, 21.127], [5.973, 6.672, 14.927], [2.188, 8.579, 16.837], [0.318, 5.494, 20.841], [2.191, 8.184, 11.761], [10.408, 9.913, 11.814], [3.296, 8.324, 16.076], [2.724, 3.73, 13.354], [5.446, 0.77, 18.33], [4.369, 10.588, 18.859], [10.64, 2.898, 14.253], [7.262, 8.692, 16.962], [0.598, 0.746, 13.596], [4.254, 5.68, 14.951], [7.045, 4.359, 14.089], [9.608, 2.047, 13.97], [8.456, 3.031, 15.185], [9.303, 10.83, 18.59], [2.217, 5.631, 13.914], [5.188, 4.845, 12.206], [3.213, 7.445, 14.996], [2.049, 6.747, 14.681]]}, "run_times": ["melt and quench of 2 cells with the learned potential PET-MAD, 64 runs (162 atoms): 2,674 to 4,575 s each on 4 vCPUs (AMD EPYC, Intel Xeon).", "r²SCAN relaxation, 128 runs (162 atoms): 99 to 1,332 s each on 16 vCPUs (AMD EPYC, Intel Xeon).", "HSE06 single point, 4 runs (162 atoms): 365 to 832 s each on 16 vCPUs (AMD EPYC, Intel Xeon)."]}